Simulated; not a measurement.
{"formula": "Ag2MgGeS4", "space_group": "I-4", "property": "point defect", "of": {"defect": "Al on Ge's site"}, "method": {"name": "r²SCAN supercell at one k-point, searched from several starting structures in PBEsol, corrected for its size, and set against HSE06's band edges", "program": "VASP 6.6.1, with our DFT code for the band edges and the permittivity, and pydefect 0.10.1 for the correction", "known_error": "Twenty-four acceptors' levels were 0.26 eV from measured ones on average, and mostly too deep; formation energies were 0.5 eV off for Schottky and Frenkel pairs, nearly all in halides, and a like calculation of neutral oxygen vacancies was 0.8 eV off."}, "notes": ["Charges from +3 to −1 were calculated, in a supercell of 48 atoms whose images lie 10.6 Å apart. There, at one mean-value k-point, away from Γ, VASP relaxed 17 defect structures with PBEsol, and then, with r²SCAN, the best at each charge that the defect held. A relaxation stops, often at its first step in the second functional, once it is predicted to gain under 4 meV more in the first or 8 meV in the second, and that gain is counted. One that runs out of steps may have up to 50 meV left. The size correction (after Kumagai and Oba) uses a static permittivity of 7.9 to 8.3 by axis.", "The remaining notes are on the crystal's structure and ground state.", "r²SCAN puts Cu's and Ag's filled d levels too high, so such a compound's gap is typically 0.6 to 1.1 eV too narrow, and can close."], "caution": "Some of these results are doubtful; see the notes after them.", "structure": {"cell": {"a": 5.754, "c": 10.812}, "sites": [["Ag", "2a", 0, 0, 0], ["Ag", "2c", 0, 0.5, 0.25], ["Mg", "2b", 0, 0, 0.5], ["Ge", "2d", 0, 0.5, 0.75], ["S", "8g", 0.217, 0.2689, 0.6314]], "relaxed_in": "r²SCAN", "starting_structure": "a calculated one, made by putting other elements into a structure from the Materials Project or the Crystallography Open Database and relaxing it with the learned potential PET-OMat"}, "values": {"host_band_gap_eV": 2.43, "stable_charges": [0, -1], "transition_levels": [{"charges": "0/-1", "above_valence_band_eV": 0.25, "below_conduction_band_eV": 2.18, "kind": "probably a shallow acceptor"}], "formation_energy_with_fermi_level_at_valence_band_top_eV": {"0": 1.36, "-1": 1.61}, "formation_energy_with_fermi_level_in_mid_gap_eV": 0.4, "growth_for_these_energies": {"favours_the_defect": "most", "chemical_potentials_from_elements_at_0_K_eV": {"Al": -3.39, "Ge": -1.27}, "in_equilibrium_with": ["elemental S", "solid Ag₁₀Ge₃S₁₁ (structure by analogy)", "solid Ag₈GeS₆ from the Materials Project", "solid AgAlS₂ from the Materials Project"]}, "unpaired_electrons": {"0": 1, "-1": 0}}, "ground_state": {"method": "r²SCAN", "program": "our DFT code", "energy_above_hull_meV_per_atom": 3, "magnetic_order": "none"}, "notes_on_the_results": {"notes": ["Aligned by the mean electrostatic potential, HSE06's valence-band top lies 0.50 eV below r²SCAN's, and its conduction-band bottom 0.19 eV above r²SCAN's, whose gap is 1.73 eV with the supercell's settings. Unless it is said below, a deep level stays put while those edges move, so its depth changes by that edge's shift.", "At a charge of 0 the hole has a wide orbital made of the band's own states, so that hole's energy is counted from the valence-band top, and moves with it from r²SCAN to HSE06.", "At a charge of −1, it has 4 S at 2.24 Å, where Ge had 4 S at 2.23 Å. At a charge of 0, with one unpaired electron, it has 4 S at 2.24 Å, where Ge had 4 S at 2.23 Å.", "These energies put the crystal 3 meV per atom above its competing phases of other formulas, which is within the functional's error, so it is taken as level with them, which narrows the chemical potentials' range or fixes them.", "The following capture's numbers are only for information, and aren't settled, since a carrier has a wide orbital, which so small a cell confines. At a charge of 0 the defect can capture an electron from the conduction-band bottom, which frees 2.17 eV. The atoms then move, by 1.3 amu^½ Å in mass-weighted distance, and give 0.10 eV to phonons, so the emission peaks at 2.07 eV. Of that relaxation, 0.08 eV is the correction for the cell's size, mostly for the ions' polarisation beyond it. The motion and its forces are only those within the cell. They relax too little within the cell for the phonons' energy to be told from noise, but by a classical estimate the band is 0.17 eV wide at half its height at 300 K. As it came, that energy is 33 meV, for a Huang–Rhys factor of 3.1, which is only for information. The two states' parabolas cross 10.7 eV up, which is the classical barrier to capture without light. Any error in HSE06's gap passes into these energies.", "These further numbers aren't settled. At a charge of 0 the search for a trapped hole found one that is bound by 0.49 eV, but only 18% of it lies on its leading atom. The distortion that traps the hole costs 0.32 eV, so that its light would peak at 1.62 eV.", "With the Fermi level at the valence-band top, the formation energy is 2.82 eV at a charge of +3, 2.06 eV at +2 and 1.50 eV at +1. By these runs those charges are never stable, and in a larger cell the defect may not keep them.", "With the Fermi level less than 0.82 eV below the conduction-band bottom its energy is below zero, so it would form until it had pushed the Fermi level back.", "The level (0/−1) is probably shallow, since nearly all of its depth is the correction for the cell's size. Only the nearest neighbours are listed, so longer bonds may be left out. HSE06 often makes so wide a gap too narrow, by a few tenths of an eV or, in the widest, by over 2 eV, so levels may lie further from one edge or both than is given, and one just inside the true gap may be missed. The edges' error also passes into the formation energies of charged states, and of those with a shallow or localised carrier."]}, "run_times": {"this_property": ["Our DFT code, r²SCAN single point (8 atoms, 4×4×4 k-mesh): 7 s on 4 vCPUs (AMD EPYC).", "Our DFT code, HSE06 single point with band energies (8 atoms, 4×4×4 k-mesh, bands at 1 k-point): 36 s on 16 vCPUs (AMD EPYC).", "Our DFT code, r²SCAN single point with band energies (8 atoms, 5×5×5 k-mesh, bands at 4 k-points): 7 s on 4 vCPUs (AMD EPYC).", "Our DFT code, r²SCAN DFPT Γ-point phonons, permittivity and Born charges with their ground state (8 atoms, 75 k-points, further k-points of its own for the field's response): 33 s on 16 vCPUs (AMD EPYC).", "pydefect, finite-size charge corrections, 27 runs: 1 to 4 s each on 4 vCPUs (Intel Xeon), summing to 55 s.", "Its runs, timed or not, include those on the perfect crystal, and any on an element, but not those behind its hull of competing phases."]}}